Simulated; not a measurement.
{"formula": "NbSi2", "space_group": "P6_222", "property": "relaxed structure and ground state", "method": {"name": "MS2", "program": "VASP 6.6.1", "in_general": "The crystal is relaxed with density functional theory in VASP, a plane-wave PAW code, using MS2, a meta-GGA functional, with spin. DFT starts from a learned potential's guess (PET-MAD or PET-OMat) where that lies near the starting structure, and from the starting structure too where the guess goes far. A few collinear magnetic orders are tried wherever a moment survives, and the relaxation keeps the starting symmetry unless such an order lowers it. All this is at 0 K, for perfectly ordered crystals, without zero-point energy, spin–orbit coupling, a Hubbard U or long-range dispersion forces. VASP gives the energies, forces and stresses, and our own optimiser moves the atoms and the cell, with the stress corrected for the finite cutoff. In our tests, runs on one structure settled in states up to 0.17 eV per atom apart, and volumes were up to 8% too small."}, "structure": {"cell": {"a": 4.788, "c": 6.568}, "sites": [["Nb", "3c", 0.5, 0, 0], ["Si", "6i", 0.1587, 0.3174, 0]], "relaxed_in": "MS2", "starting_structure": "a measured one from the Crystallography Open Database", "before_relaxation": {"space_group": "P6_222", "cell": {"a": 4.797, "c": 6.592}, "sites": [["Nb", "3c", 0.5, 0, 0], ["Si", "6i", 0.1593, 0.3186, 0]]}}, "values": {"volume_Å3_per_atom": 14.49, "density_g_per_cm3": 5.7, "formation_energy_eV_per_atom": -0.445, "band_gap_eV": 0.0, "magnetic_order": "none"}, "measured": ["Measured at an unlisted temperature: a = 4.797 Å and c = 6.592 Å (Materials Research Society Symposia Proceedings 646 N4.3.1, 2001; COD 1532204). The relaxed volume is 0.7% smaller. In the measured cell, the relaxed fractional coordinates put every atom within 0.01 Å of its measured place."], "notes_on_the_results": {"notes": ["Relaxed NbSi₂: space group P6_222, 9 atoms in the primitive cell, 14.49 Å³ per atom, 5.70 g/cm³", "Neighbours: Nb has 10 Si (4 at 2.61, 4 at 2.73 and 2 at 2.83 Å) and 4 Nb at 3.24 Å. Si has 5 Si (2 at 2.55, 1 at 2.63 and 2 at 2.83 Å) and 5 Nb (2 at 2.61, 2 at 2.73 and 1 at 2.83 Å).", "Formation energy: −0.445 eV per atom, from bcc Nb (space group Im-3m) and Si (space group Fd-3m).", "Magnetism: no moments. No lower state came from starting with parallel spins.", "Band gap (MS2): none, so it is a metal. The density of states at the Fermi level, averaged over about 0.1 eV, is 0.36 per eV per atom."]}, "run_times": {"this_calculation": ["VASP, MS2 single point, 4 runs (9 atoms): from 55 s (245 k-points, light settings) to 2.5 min (245 k-points, spin-polarised, light settings) on 4 vCPUs, summing to 6.4 min.", "The learned potential PET-OMat, finite-difference Hessian to precondition DFT's relaxation (9 atoms): 9 s on 4 vCPUs (AMD EPYC).", "VASP, MS2 relaxation (9 atoms, 245 k-points, 4 steps): 3.5 min on 4 vCPUs (AMD EPYC).", "VASP, MS2 single point with band energies (9 atoms, 384 k-points, bands at 100 k-points): 5.8 min on 4 vCPUs (Intel Xeon).", "Together these used 63 vCPU-minutes."]}}